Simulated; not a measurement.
{"formula": "Ca2Ga7Al", "space_group": "P-4m2", "property": "relaxed structure and formation energy", "method": {"name": "r²SCAN", "program": "dft", "known_error": "On alloys and other crystals with few anions or none in our tests, it missed measured formation enthalpies by 0.05 eV per atom and volumes by 1.5% on average. Its competing phases and elements may have used any of our builds. Put on one zero, their energies agreed within 0.13 meV per atom in nine of ten, but about one magnetic run in fifty ended in another state."}, "notes": ["A learned potential took the relaxation's first steps, and DFT finished it. No distortion of lower symmetry was looked for, except any that an order of spins or orbitals brings, so the crystal may be unstable against one.", "The hull is built from a list of measured and predicted phases of these elements, in the same method. Most of those were relaxed by a learned potential and then loosely by DFT, which in a few left the potential's cell as it was.", "The states at the Fermi level are averaged over about 0.1 eV.", "A label such as Ga1 counts that element's sites, in the structure's order.", "The formation energy is relative to fcc Ca, α-Ga and fcc Al.", "Our list of phases has no other structure of this formula, so none was compared."], "values": {"formation_energy_eV_per_atom": -0.412, "energy_above_hull_meV_per_atom": 6, "cohesive_energy_eV_per_atom": 3.18, "band_gap_eV": 0.0, "states_at_fermi_level_per_eV_per_atom": 0.2, "unenhanced_sommerfeld_coefficient_mJ_per_K2_per_mol_of_atoms": 0.48, "density_g_per_cm3": 4.99, "volume_Å3_per_atom": 19.82, "magnetic_order": "none", "dimensions_of_bonding": 3, "is_polar": false, "nearest_neighbours_Å": {"Ga–Ga": 2.45, "Ga–Al": 2.6, "Ca–Ga": 3.27}, "neighbours": {"Ca": "14 Ga at 3.27 to 3.47 Å and 2 Al at 3.47 Å", "Ga1 and Ga2": "8 Ga (4 at 2.59 and 4 at 3.04 Å) and 4 Ca at 3.40 Å [distorted cuboctahedron]", "Ga3": "4 Ga at 2.60 Å, 4 Al at 3.04 Å and 4 Ca at 3.47 Å [distorted cuboctahedron]", "Ga4": "3 Ga (1 at 2.45 and 2 at 2.60 Å), 2 Al at 2.60 Å and 4 Ca at 3.29 Å", "Ga5": "5 Ga (1 at 2.45 and 4 at 2.59 Å) and 4 Ca at 3.27 Å", "Al": "8 Ga (4 at 2.60 and 4 at 3.04 Å) and 4 Ca at 3.47 Å [distorted cuboctahedron]"}, "lowest_mixture_of_other_formulas": [{"formula": "CaGa4", "space_group": "I4/mmm", "share_of_atoms": 0.75, "formation_energy_eV_per_atom": -0.422, "structure_is_from": "the Materials Project"}, {"formula": "CaGa2Al2", "space_group": "I4/mmm", "share_of_atoms": 0.25, "formation_energy_eV_per_atom": -0.405, "structure_is_from": "the Materials Project"}], "energy_above_that_mixture_meV_per_atom": 6}, "structure": {"cell": {"a": 4.306, "c": 10.691}, "sites": [["Ca", "2g", 0, 0.5, 0.2458], ["Ga", "1a", 0, 0, 0], ["Ga", "1b", 0.5, 0.5, 0], ["Ga", "1c", 0.5, 0.5, 0.5], ["Ga", "2g", 0, 0.5, 0.637], ["Ga", "2g", 0, 0.5, 0.8658], ["Al", "1d", 0, 0, 0.5]], "relaxed_in": "r²SCAN", "before_relaxation": {"source": "a calculated one from the Alexandria database", "space_group": "P-4m2", "cell": {"a": 4.339, "c": 10.908}, "sites": [["Ca", "2g", 0, 0.5, 0.2488], ["Ga", "1a", 0, 0, 0], ["Ga", "1b", 0.5, 0.5, 0], ["Ga", "1c", 0.5, 0.5, 0.5], ["Ga", "2g", 0, 0.5, 0.6357], ["Ga", "2g", 0, 0.5, 0.8647], ["Al", "1d", 0, 0, 0.5]]}}, "notes_on_the_results": {"notes": ["The relaxed crystal is itself among the listed phases, one from Alexandria.", "No moments survive from a start with parallel spins.", "Its electrons could fill whole bands, but these overlap the next by at least 0.81 eV."]}, "run_times": {"relaxation_and_ground_state": ["The learned potential PET-MAD, first guess at the structure, which DFT may not use (10 atoms): 11 s on 4 vCPUs (Intel Xeon).", "r²SCAN single point, 4 runs (10 atoms): from 10 s (192 k-points, light settings) to 18 s (192 k-points, spin-polarised, light settings) on 4 vCPUs (AMD EPYC), summing to 57 s.", "r²SCAN relaxation (10 atoms, 196 k-points, 6 steps): 10 s on 16 vCPUs (AMD EPYC).", "r²SCAN single point with band energies (10 atoms, 256 k-points, bands at 130 k-points): 15 s on 16 vCPUs (AMD EPYC).", "Together these used 11 vCPU-minutes."]}}